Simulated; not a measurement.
{"formula": "MnSb3(PO4)6", "space_group": "P1", "property": "Mössbauer parameters", "of": {"nucleus": "121Sb"}, "method": {"name": "r²SCAN", "program": "dft", "known_error": "In our tests its isomer shifts missed 16 measured ones by 0.5 mm/s on average, and its quadrupole couplings missed 83 measured ones of various elements, three of them Sb's, by 10% in the median."}, "notes": ["The parameters are for atoms at rest. Velocities are for the γ ray of 37.13 keV. They are calculated without the U, on the structure and in the magnetic order that r²SCAN+U gave. The coupling is eQVzz, for the ground level's tabulated quadrupole moment Q of −543 mb (Stone, IAEA, INDC(NDS)-0833, 2021). A site's number counts its element's sites in the structure's order.", "The hyperfine field rests on the calculated magnetic order, leaves out its orbital and dipolar parts, and isn't given as a value. At Sb in Pd₂MnSb it was 15% too large (Phys. Rev. C 13, OSTI 7362589).", "The isomer shift is against InSb, from the density at the nucleus by a straight line that is fitted to the measured shifts of 16 sites. In our tests that line put InSb itself at +0.47 mm/s, and not at zero. How well it ranks similar crystals hasn't been tested.", "Spin–orbit coupling is left out, which can move the gradients at and beside Sb. In our tests it moved some heavy elements' by next to nothing, and Bi's in Bi₂Se₃ by over half.", "The gradients are those of the magnetic state, whose order, uneven filling of the orbitals or slight distortion can give a site a gradient or an asymmetry that the structure's symmetry forbids.", "The remaining notes are on the crystal's structure and ground state.", "In our tests on oxides, the gap in r²SCAN with a U missed measured ones by 0.5 eV on average, and was about as often too wide as too narrow.", "r²SCAN+U can choose the wrong magnetic order, or give one to a crystal that really has none.", "With a U, an order of the d orbitals can distort a crystal far more than it really does."], "caution": "The crystal's structure or ground state is in some doubt; see the notes after the results.", "structure": {"cell": {"a": 8.253, "b": 8.299, "c": 8.8, "alpha": 62.09, "beta": 89.97, "gamma": 60.62}, "sites": [["Mn", "1a", 0, 0, 0], ["Sb", "1a", 0.2098, 0.5802, 0.6294], ["Sb", "1a", 0.4932, 0.0098, 0.4859], ["Sb", "1a", 0.7017, 0.5938, 0.1119], ["P", "1a", 0.0991, 0.0843, 0.2974], ["P", "1a", 0.3153, 0.0802, 0.8133], ["P", "1a", 0.386, 0.5055, 0.3069], ["P", "1a", 0.5989, 0.514, 0.8068], ["P", "1a", 0.8166, 0.8005, 0.3028], ["P", "1a", 0.8922, 0.7933, 0.813], ["O", "1a", 0.0935, 0.672, 0.7904], ["O", "1a", 0.1304, 0.0386, 0.1496], ["O", "1a", 0.1377, 0.885, 0.4779], ["O", "1a", 0.1758, 0.0106, 0.8551], ["O", "1a", 0.195, 0.6576, 0.1671], ["O", "1a", 0.2357, 0.3023, 0.7931], ["O", "1a", 0.2398, 0.147, 0.3253], ["O", "1a", 0.3453, 0.111, 0.6306], ["O", "1a", 0.3734, 0.479, 0.4925], ["O", "1a", 0.4565, 0.448, 0.7944], ["O", "1a", 0.4884, 0.2739, 0.3373], ["O", "1a", 0.5164, 0.917, 0.9602], ["O", "1a", 0.5233, 0.7293, 0.6225], ["O", "1a", 0.5355, 0.5711, 0.2669], ["O", "1a", 0.559, 0.5715, 0.954], ["O", "1a", 0.6146, 0.9125, 0.329], ["O", "1a", 0.7393, 0.904, 0.637], ["O", "1a", 0.8039, 0.3441, 0.8451], ["O", "1a", 0.835, 0.6287, 0.2656], ["O", "1a", 0.836, 0.9745, 0.1563], ["O", "1a", 0.8671, 0.9613, 0.8509], ["O", "1a", 0.8787, 0.6087, 0.9656], ["O", "1a", 0.8901, 0.2734, 0.2588], ["O", "1a", 0.9721, 0.6595, 0.4864]], "relaxed_in": "r²SCAN+U (U = 1.7 eV on Mn)", "starting_structure": "a calculated one from the Alexandria database"}, "values": {"sites": {"Sb1": {"isomer_shift_mm_per_s": 9.99, "quadrupole_coupling_mm_per_s": -1.48, "Vzz_1e21_V_per_m2": 3.36, "asymmetry": 0.39, "Vzz_axis": "at 82° to its shortest bond (to O)", "contact_hyperfine_field_T": null}, "Sb2": {"isomer_shift_mm_per_s": 10.27, "quadrupole_coupling_mm_per_s": 1.82, "Vzz_1e21_V_per_m2": -4.14, "asymmetry": 0.36, "Vzz_axis": "towards a neighbouring O", "contact_hyperfine_field_T": null}, "Sb3": {"isomer_shift_mm_per_s": 9.8, "quadrupole_coupling_mm_per_s": -1.74, "Vzz_1e21_V_per_m2": 3.96, "asymmetry": 0.13, "Vzz_axis": "towards a neighbouring O", "contact_hyperfine_field_T": null}}, "mean_isomer_shift_mm_per_s": 10.02}, "ground_state": {"method": "r²SCAN+U", "program": "dft", "energy_above_hull_meV_per_atom": 0, "magnetic_order": "ferromagnetic", "kind_of_order_is_decided_in_this_method": false}, "notes_on_the_results": {"notes": ["At Sb1 the calculation gives a contact hyperfine field of +1.2 T, counted as positive along the crystal's net spin moment.", "At Sb2 the calculation gives a contact hyperfine field of +3.1 T, counted as positive along the crystal's net spin moment.", "At Sb3 the calculation gives a contact hyperfine field of +0.1 T, counted as positive along the crystal's net spin moment.", "By Löwdin's projections, Sb1's valence shell holds 0.90 s and 1.65 p electrons, of which the p orbital along the axis of Vzz holds 0.55 electrons, and the two across it 0.55 each on average; Sb2's valence shell holds 0.89 s and 1.65 p electrons, of which the p orbital along the axis of Vzz holds 0.55 electrons, and the two across it 0.55 each on average; Sb3's valence shell holds 0.91 s and 1.65 p electrons, of which the p orbital along the axis of Vzz holds 0.55 electrons, and the two across it 0.55 each on average. These counts move charge from anions to cations, so they compare only between sites with like neighbours, and to about 0.03 electron. In our tests an imbalance of under 0.2 electron followed the gradient poorly. In a few test crystals an s electron was worth about −19 mm/s of shift, and a p electron +1.", "The remaining notes are on the crystal's structure and ground state.", "The crystal's relaxation began in space group R3 with 34 atoms in the primitive cell, and didn't keep that symmetry.", "The magnetic order is undecided, since the lowest states are too close to rank with confidence. The spins lie 8.3 Å or more apart and hardly couple, so they would be paramagnetic at all but the lowest temperatures.", "The electrons with a U may settle in several states, and this is the lowest that a search found in this cell."]}, "run_times": {"this_property": ["r²SCAN single point, 3 runs (34 atoms, spin-polarised): from 49 s (3×3×3 k-mesh) to 4.0 min (108 k-points) on 16 vCPUs (AMD EPYC), summing to 7.2 min.", "r²SCAN single point with electric field gradients (34 atoms, 108 k-points, spin-polarised): 2.1 min on 16 vCPUs (AMD EPYC).", "Together these used 2.5 vCPU-hours."]}}